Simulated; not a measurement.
{"formula": "Ba2EuB6O12", "space_group": "R-3", "property": "Mössbauer parameters", "of": {"nucleus": "151Eu"}, "method": {"name": "r²SCAN", "program": "dft", "known_error": "In our tests its isomer shifts missed 26 measured ones by 1.3 mm/s on average, of a range of 14."}, "notes": ["The parameters are for atoms at rest. Velocities are for the γ ray of 21.54 keV. The coupling is eQVzz, for the ground level's tabulated quadrupole moment Q of +903 mb (Stone, IAEA, INDC(NDS)-0833, 2021).", "The isomer shift is against EuF₃, from the density at the nucleus by a straight line that is fitted to the measured shifts of 26 sites. It spreads the shifts of Eu(II) about half as widely again as they are measured. For Eu(III) it has held only in oxides and a fluoride. Beside Cl and Br, r²SCAN left that ion partly divalent, and its shift 4 mm/s too low. We haven't compared this nucleus's calculated couplings with measured ones.", "Spin–orbit coupling is left out, which can move the gradients at and beside Eu. In our tests it moved some heavy elements' by next to nothing, and Bi's in Bi₂Se₃ by over half.", "The gradients are those of the magnetic state, whose order, uneven filling of the orbitals or slight distortion can give a site a gradient or an asymmetry that the structure's symmetry forbids.", "The remaining notes are on the crystal's structure and ground state.", "r²SCAN can make the volume of a compound of divalent Eu 5% too small.", "r²SCAN puts europium's filled 4f states too high, so the real gap may be much wider than r²SCAN's.", "r²SCAN can choose the wrong magnetic order, or give one to a crystal that really has none."], "caution": "The crystal's structure or ground state is in some doubt; see the notes after the results.", "values": {"sites": {"Eu": {"isomer_shift_mm_per_s": -13.6, "quadrupole_coupling_mm_per_s": -22.4, "Vzz_1e21_V_per_m2": -17.8, "asymmetry": 0, "Vzz_axis": "along c"}}}, "structure": {"cell": {"a": 7.213, "c": 18.465}, "sites": [["Ba", "6c", 0, 0, 0.2046], ["Eu", "3a", 0, 0, 0], ["B", "18f", 0.0407, 0.2147, 0.5806], ["O", "18f", -0.0048, 0.7404, 0.0907], ["O", "18f", 0.0391, 0.2079, 0.4173]], "relaxed_in": "r²SCAN", "starting_structure": "a guess, made by putting other elements into another crystal's structure, and relaxing or resizing it with learned potentials"}, "ground_state": {"method": "r²SCAN", "program": "dft", "energy_above_hull_meV_per_atom": 4, "magnetic_order": "ferromagnetic", "kind_of_order_is_decided_in_this_method": false}, "notes_on_the_results": {"notes": ["No hyperfine field is given, since in our tests at Eu and Gd its contact part was 3 to 8 times the whole measured field.", "The remaining notes are on the crystal's structure and ground state.", "The magnetic order is undecided, since the lowest states are too close to rank with confidence. The spins lie 7.2 Å or more apart and hardly couple, so they would be paramagnetic at all but the lowest temperatures."]}, "run_times": {"this_property": ["r²SCAN single point with electric field gradients (21 atoms, 150 k-points, spin-polarised): 22 s on 16 vCPUs (Intel Xeon)."]}}